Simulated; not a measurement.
{"material": "amorphous SiO₂/largely crystalline HfO₂ with an oxide layer of 50% In and 50% Sn", "family": "dipole layers between amorphous silica and largely crystalline hafnia", "design": {"dopant": "Sn", "codopant": "In", "share": 50}, "added_cations_1e14_per_cm2": {"In": 3.63, "Sn": 3.63}, "method": "Learned potentials made this structure. NEP89 quenched the two films, and PET-MAD relaxed them, and then, with every mass set to 25 u, melted the middle of the stack at 5000 K, held it at 3200 K for 4.5 ps, cooled it to 1400 K in 9 ps and then to 100 K, and relaxed it. r²SCAN at 500 eV (PAW, Γ point, dipole correction) then relaxed it for up to 12 steps, towards 0.12 eV/Å. Atoms tagged 0 stayed where the potentials put them, and those tagged 2 moved as one body. The undoped stacks' and crystalline oxides' values were calculated beforehand in the DFT code, with the same PAW files. A threshold shift is the vacuum step of a blank, which is the same stack with a layer of HfO₂, less this stack's.", "check_against_measurements": "This method missed its check: for six elements, differences between mean shifts were 0.32 V off, where 0.25 was allowed and predicting no change gives 0.44. That supports a large change's direction, and not its size. The other quantities are unchecked. No measured shift was compared for In. No measured shift was compared for Sn.", "limits": "There is no silicon channel, gate metal or fixed charge, and the layer was put at the interface by hand. The potentials have no explicit long-range electrostatics. PET-MAD's energies favour large dipoles more than r²SCAN's do, so it probably exaggerates differences between layers. The slab's free faces can set its gap. The melt's height is fixed by an assumed volume for each oxide, which the added thickness mostly repeats.", "note": "This is one small glass. Its step scatters from glass to glass by 0.6 to 1.2 V, depending on the layer, so only the mean of many is a prediction. A state's shares are as the DFT code divides it among the atoms, and another division would give other shares.", "zero_of_the_shifts": "The blank only adds HfO₂ to HfO₂, which should shift nothing, yet its vacuum step lies 0.26 ± 0.05 V from that of the stack with no layer, for an unknown cause. So the zero of these shifts is unsure by about that much, and those from the blank were mostly more negative than the measured ones. This layer's mean shift is negative from the blank and positive from the stack with no layer, so the calculation doesn't show which way it moves a threshold.", "threshold_shift_of_all_cells_V": {"mean": -0.106, "standard_error": 0.069, "cells": 125, "mean_from_the_stack_with_no_layer": 0.149}, "r2SCAN": {"vacuum_step_hafnia_less_silica_eV": -3.383, "slab_gap_eV": 0.541, "highest_filled_state_shares": {"O": 0.94, "Si": 0.05, "Hf": 0.0, "In": 0.0, "Sn": 0.0}, "lowest_empty_state_shares": {"O": 0.55, "Si": 0.01, "Hf": 0.06, "In": 0.24, "Sn": 0.14}, "threshold_shift_V": 2.415, "largest_force_left_eV_per_angstrom": 0.069, "dopants": {"In": {"effective_coordination_number": 4.46, "oxygen_bond_angstrom": 2.138, "share_of_its_oxygens_on_Si": 0.33, "share_of_its_oxygens_on_Hf": 0.5}, "Sn": {"effective_coordination_number": 5.11, "oxygen_bond_angstrom": 2.05, "share_of_its_oxygens_on_Si": 0.22, "share_of_its_oxygens_on_Hf": 0.61}}, "Si_O_Si_bridges": 44, "oxygens_on_one_Si": 8, "O_O_bonds": 0}, "structure_from_the_learned_potentials": {"cell_angstrom": [10.5, 10.5, 29.0], "elements": "O O O Si O O Si O O Si Si Si O O Si Si O Si O Si O Si Si Si O O Si O Si O O O Si Si O O Si O O Si O O Si O O O O O O O O O O Si O Si Si O O Si O O O O O O O O Si O O O O Hf Hf O O O O O O O O Hf Hf O O Hf O O O Hf O O O O Hf Hf O O O O Hf O Hf O O O Hf O Hf Hf O O O O O Hf Hf Hf O O O Hf Hf O O Hf O Hf O O O Hf O Hf O O O O Hf O Hf O O O In Sn O In Sn O O Sn O O O O O O In In O Sn O O", "tags": "0110111100111100010000100000110111010111101111010000110011100111100010102121122122212112121111111122221112222122121112211221221112222211211222111111111111111111111111", "positions_angstrom": [[9.99, 1.163, 5.218], [6.594, 1.157, 10.849], [2.228, 10.394, 18.139], [6.334, 0.602, 7.008], [10.187, 8.266, 9.19], [10.326, 4.735, 12.489], [10.143, 4.262, 14.038], [10.409, 9.417, 11.502], [8.33, 4.993, 7.711], [7.31, 4.896, 8.975], [9.682, 2.374, 9.035], [4.541, 8.439, 9.796], [8.16, 9.513, 10.466], [0.024, 3.225, 10.192], [10.016, 8.405, 7.599], [2.273, 7.023, 6.828], [2.165, 5.665, 5.93], [7.593, 6.259, 10.947], [5.89, 4.426, 8.294], [10.462, 2.546, 6.008], [2.137, 4.033, 8.0], [7.879, 7.685, 5.785], [3.662, 4.109, 11.528], [8.198, 4.75, 6.094], [9.816, 9.944, 7.098], [5.176, 10.099, 6.456], [4.969, 8.501, 6.678], [7.59, 0.715, 5.99], [5.402, 1.493, 11.94], [7.004, 6.521, 9.444], [8.616, 7.689, 7.223], [4.74, 2.923, 11.641], [0.736, 4.233, 11.211], [9.418, 8.523, 10.581], [2.608, 6.528, 8.353], [7.836, 4.674, 10.585], [9.007, 10.452, 5.773], [2.135, 3.635, 11.854], [3.669, 4.647, 10.007], [6.881, 10.307, 9.959], [1.736, 0.71, 11.16], [3.49, 7.952, 6.234], [4.946, 6.686, 12.268], [8.925, 7.145, 11.269], [8.181, 2.829, 8.889], [7.181, 2.083, 16.498], [8.546, 9.016, 5.021], [8.654, 3.45, 14.177], [6.987, 0.029, 8.373], [0.841, 7.789, 6.878], [8.214, 6.169, 5.251], [1.482, 3.083, 5.647], [4.384, 7.206, 10.828], [2.902, 10.109, 11.408], [6.249, 7.796, 5.94], [5.566, 3.624, 6.896], [2.397, 5.156, 9.151], [6.551, 6.451, 12.166], [9.907, 0.878, 9.748], [2.477, 4.132, 6.415], [10.492, 2.224, 7.59], [6.194, 1.482, 13.356], [5.705, 9.337, 10.427], [3.194, 9.355, 9.995], [4.143, 5.292, 12.543], [5.664, 2.043, 7.208], [4.088, 3.887, 6.267], [4.992, 8.235, 8.267], [0.129, 0.494, 11.125], [6.736, 4.058, 5.847], [1.204, 5.444, 10.227], [9.41, 3.754, 5.664], [3.52, 0.372, 21.965], [8.875, 0.231, 19.872], [2.108, 5.629, 22.45], [2.239, 2.145, 16.726], [2.496, 9.167, 20.404], [8.729, 2.13, 23.929], [8.73, 9.126, 23.93], [4.852, 9.097, 19.395], [0.993, 0.38, 22.164], [6.244, 3.881, 22.165], [0.671, 9.13, 23.976], [6.452, 5.618, 18.482], [10.024, 0.379, 23.557], [2.345, 7.256, 15.313], [4.868, 0.678, 17.856], [2.109, 9.129, 22.45], [4.388, 9.367, 16.016], [8.73, 5.631, 23.932], [9.219, 0.486, 14.657], [9.137, 3.773, 19.936], [5.294, 3.88, 18.211], [2.742, 4.759, 17.997], [10.087, 5.613, 20.299], [7.442, 9.175, 16.235], [3.673, 7.507, 19.879], [6.374, 2.136, 18.558], [8.772, 7.374, 21.972], [3.479, 9.127, 23.923], [8.772, 0.374, 21.974], [0.67, 2.13, 23.978], [0.672, 8.914, 18.045], [7.709, 9.103, 20.436], [1.017, 5.673, 18.877], [6.245, 0.382, 22.164], [3.519, 3.876, 21.966], [0.991, 3.879, 22.162], [4.772, 7.379, 23.551], [2.372, 5.612, 20.37], [7.36, 9.13, 22.457], [2.107, 2.13, 22.449], [10.084, 0.263, 18.018], [5.918, 2.129, 23.978], [7.557, 5.627, 20.231], [4.858, 5.781, 19.856], [7.589, 2.095, 20.263], [4.772, 0.378, 23.55], [10.024, 3.878, 23.556], [0.808, 2.013, 18.16], [2.362, 2.175, 19.793], [0.994, 7.378, 22.164], [6.245, 7.381, 22.166], [3.801, 3.94, 19.676], [4.772, 3.879, 23.551], [5.919, 5.629, 23.979], [10.145, 9.004, 19.782], [5.922, 9.005, 17.561], [2.231, 7.424, 18.347], [7.359, 2.13, 22.456], [3.477, 2.127, 23.92], [3.479, 5.63, 23.921], [0.672, 5.628, 23.976], [10.024, 7.378, 23.556], [0.168, 3.929, 18.454], [8.806, 7.382, 19.89], [3.521, 7.375, 21.965], [4.86, 2.09, 19.989], [7.407, 7.534, 18.35], [8.769, 3.878, 21.974], [7.359, 5.63, 22.458], [5.919, 9.131, 23.978], [3.608, 0.381, 19.766], [10.168, 8.787, 16.359], [7.478, 5.572, 16.524], [10.097, 1.958, 19.941], [8.166, 1.631, 13.202], [8.55, 0.428, 16.519], [10.072, 1.398, 12.392], [8.799, 7.23, 16.348], [3.265, 8.674, 14.308], [4.766, 7.665, 13.542], [2.476, 9.064, 12.564], [3.331, 0.54, 16.519], [5.075, 7.051, 17.524], [4.19, 0.426, 11.98], [9.837, 5.302, 15.303], [7.855, 3.833, 18.349], [2.244, 10.485, 14.897], [9.783, 2.281, 16.684], [3.329, 6.286, 16.714], [0.661, 1.264, 14.34], [10.094, 6.981, 18.164], [8.431, 3.763, 16.256], [0.832, 3.258, 14.428], [7.436, 0.231, 18.351]]}, "structure_after_r2SCAN": {"cell_angstrom": [10.5, 10.5, 29.0], "elements": "O O O Si O O Si O O Si Si Si O O Si Si O Si O Si O Si Si Si O O Si O Si O O O Si Si O O Si O O Si O O Si O O O O O O O O O O Si O Si Si O O Si O O O O O O O O Si O O O O Hf Hf O O O O O O O O Hf Hf O O Hf O O O Hf O O O O Hf Hf O O O O Hf O Hf O O O Hf O Hf Hf O O O O O Hf Hf Hf O O O Hf Hf O O Hf O Hf O O O Hf O Hf O O O O Hf O Hf O O O In Sn O In Sn O O Sn O O O O O O In In O Sn O O", "tags": "0110111100111100010000100000110111010111101111010000110011100111100010102121122122212112121111111122221112222122121112211221221112222211211222111111111111111111111111", "positions_angstrom": [[9.99, 1.163, 5.218], [6.521, 1.104, 10.896], [1.767, 10.118, 17.813], [6.334, 0.602, 7.008], [10.166, 8.288, 9.196], [10.176, 4.802, 12.383], [9.872, 4.264, 13.876], [10.488, 9.421, 11.512], [8.33, 4.993, 7.711], [7.31, 4.896, 8.975], [9.707, 2.326, 9.026], [4.627, 8.39, 9.799], [8.268, 9.711, 10.534], [0.01, 3.24, 10.163], [10.016, 8.405, 7.599], [2.273, 7.023, 6.828], [2.165, 5.665, 5.93], [7.601, 6.275, 10.923], [5.89, 4.426, 8.294], [10.462, 2.546, 6.008], [2.137, 4.033, 8.0], [7.879, 7.685, 5.785], [3.574, 4.026, 11.508], [8.198, 4.75, 6.094], [9.816, 9.944, 7.098], [5.176, 10.099, 6.456], [4.969, 8.501, 6.678], [7.59, 0.715, 5.99], [5.293, 1.392, 11.998], [6.984, 6.523, 9.439], [8.616, 7.689, 7.223], [4.488, 2.71, 11.601], [0.66, 4.281, 11.169], [9.443, 8.595, 10.593], [2.608, 6.528, 8.353], [7.875, 4.69, 10.562], [9.007, 10.452, 5.773], [2.027, 3.704, 11.894], [3.613, 4.603, 10.01], [6.904, 10.292, 9.951], [1.855, 0.675, 11.225], [3.49, 7.952, 6.234], [4.957, 6.571, 12.234], [8.865, 7.244, 11.27], [8.18, 2.684, 8.972], [6.685, 1.871, 16.181], [8.546, 9.016, 5.021], [8.417, 3.371, 13.882], [6.987, 0.029, 8.373], [0.841, 7.789, 6.878], [8.214, 6.169, 5.251], [1.482, 3.083, 5.647], [4.407, 7.144, 10.812], [2.956, 10.003, 11.372], [6.249, 7.796, 5.94], [5.566, 3.624, 6.896], [2.369, 5.158, 9.138], [6.571, 6.401, 12.171], [10.122, 0.851, 9.694], [2.477, 4.132, 6.415], [10.492, 2.224, 7.59], [6.165, 1.534, 13.344], [5.861, 9.188, 10.452], [3.352, 9.407, 9.925], [4.213, 5.143, 12.502], [5.664, 2.043, 7.208], [4.088, 3.887, 6.267], [4.992, 8.235, 8.267], [0.254, 0.484, 11.103], [6.736, 4.058, 5.847], [1.168, 5.481, 10.198], [9.41, 3.754, 5.664], [3.026, 0.112, 21.607], [8.358, -0.037, 19.502], [1.613, 5.368, 22.092], [1.576, 1.737, 16.271], [2.033, 8.891, 20.048], [8.234, 1.87, 23.571], [8.236, 8.866, 23.572], [4.38, 8.886, 19.028], [0.498, 0.119, 21.806], [5.749, 3.62, 21.807], [0.176, 8.869, 23.618], [5.97, 5.355, 18.141], [9.53, 0.118, 23.198], [2.025, 6.952, 14.914], [4.32, 0.566, 17.55], [1.614, 8.868, 22.092], [4.035, 9.092, 15.819], [8.235, 5.37, 23.574], [8.951, 0.386, 14.382], [8.643, 3.538, 19.588], [4.795, 3.638, 17.871], [2.243, 4.449, 17.656], [9.609, 5.377, 19.964], [7.076, 8.932, 15.927], [3.216, 7.257, 19.489], [5.873, 1.908, 18.227], [8.277, 7.113, 21.614], [2.984, 8.866, 23.565], [8.278, 0.114, 21.615], [0.176, 1.869, 23.619], [0.205, 8.66, 17.681], [7.196, 8.843, 20.072], [0.524, 5.43, 18.526], [5.75, 0.121, 21.806], [3.025, 3.616, 21.608], [0.497, 3.618, 21.804], [4.278, 7.118, 23.193], [1.88, 5.362, 20.015], [6.866, 8.869, 22.099], [1.612, 1.869, 22.091], [9.567, 0.007, 17.632], [5.424, 1.869, 23.62], [7.081, 5.364, 19.888], [4.377, 5.508, 19.552], [7.094, 1.846, 19.92], [4.277, 0.117, 23.192], [9.53, 3.618, 23.198], [0.278, 1.756, 17.861], [1.862, 1.912, 19.421], [0.499, 7.118, 21.805], [5.751, 7.12, 21.808], [3.314, 3.697, 19.342], [4.278, 3.618, 23.192], [5.424, 5.368, 23.62], [9.637, 8.771, 19.426], [5.531, 8.701, 17.256], [1.762, 7.151, 17.978], [6.864, 1.87, 22.098], [2.983, 1.866, 23.562], [2.984, 5.37, 23.563], [0.177, 5.367, 23.618], [9.53, 7.118, 23.197], [-0.299, 3.67, 18.183], [8.334, 7.131, 19.533], [3.027, 7.114, 21.607], [4.376, 1.864, 19.7], [6.928, 7.258, 18.01], [8.275, 3.617, 21.615], [6.865, 5.369, 22.1], [5.424, 8.871, 23.619], [3.136, 0.135, 19.419], [9.855, 8.481, 15.972], [6.976, 5.325, 16.187], [9.582, 1.681, 19.603], [8.092, 1.541, 12.745], [8.055, 0.255, 16.122], [10.11, 1.417, 12.307], [8.396, 6.997, 15.898], [3.038, 8.401, 14.066], [4.701, 7.488, 13.545], [2.466, 8.762, 12.268], [2.881, 0.243, 16.206], [4.561, 6.777, 17.286], [4.231, 0.183, 12.137], [9.432, 5.28, 15.11], [7.361, 3.601, 18.017], [1.97, 10.229, 14.532], [9.269, 2.129, 16.422], [2.876, 5.941, 16.364], [0.411, 1.291, 14.353], [9.602, 6.749, 17.838], [7.905, 3.541, 15.883], [0.549, 3.317, 14.38], [6.909, -0.004, 17.994]]}, "run_times": ["melt and quench of 2 cells with the learned potential PET-MAD, 64 runs (166 atoms): 2,500 to 6,075 s each on 4 vCPUs (AMD EPYC, Intel Xeon).", "r²SCAN relaxation, 127 runs (166 atoms): 131 to 1,155 s each on 16 vCPUs (AMD EPYC, Intel Xeon).", "HSE06 single point, 4 runs (166 atoms): 437 to 1,219 s each on 16 vCPUs (AMD EPYC, Intel Xeon)."]}